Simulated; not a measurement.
{"formula": "TaFe4Ru", "space_group": "F-43m", "property": "optical response and colour of a metal", "method": {"name": "r²SCAN", "program": "dft", "known_error": "In our tests on 21 metals, its reflectance near 633 nm missed the measured one by 4 percentage points in the median, but by 19 to 28 in copper, TiN and AuAl₂, and in an earlier test by 38 in VN."}, "notes": ["The spectrum is that of independent particles, without local fields or spin–orbit coupling. The free electrons' damping isn't calculated, but taken as 0.1 eV. The transitions between bands are smeared by 0.1 eV, and their lifetimes, which would smooth peaks and dips, are left out.", "A reflectance is a flat surface's at normal incidence, and the colour is that of its mirror reflection in daylight. They and ε are means over polarisations. The film is free-standing and has that mean ε, and the sunlight is AM1.5G. The sphere is far smaller than the wavelength, and a value for a range is a mean over photon energy.", "These are the figures of the magnetic order that is given, and can change much with that order. The plasma energy and colour can be far off if the moments are false.", "The lowest plasmon is taken as the first energy at which ε₁ rises through zero with an ε₂ under 2, or under 5 if that zero is sharp. The strongest peak of energy loss can lie far higher. Over 8 eV ε₁ often grazes zero, so the plasmon can be many eV wide, and another zero could have counted. Its energy hasn't been tested against measurement.", "The remaining notes are on the crystal's structure and ground state.", "r²SCAN puts the magnetic metals Cr, Fe and Co too low in energy beside many of their compounds, so one that has been made can seem unstable, most of all where that element is among its competing phases.", "The magnetic orders were compared without spin–orbit coupling, which is strong on Ru, and can change which is lowest.", "r²SCAN can give a metal moments that are too large, or that the real one lacks, and can choose the wrong order."], "structure": {"cell": {"a": 6.791}, "sites": [["Ta", "4a", 0, 0, 0], ["Fe", "16e", 0.6248, 0.6248, 0.6248], ["Ru", "4c", 0.25, 0.25, 0.25]], "relaxed_in": "r²SCAN", "starting_structure": "a calculated one from the Alexandria database"}, "values": {"unscreened_plasma_energy_of_free_electrons_eV": 3.42, "lowest_plasmon_eV": 9.83, "interband_onset_eV": null, "reflectance_percent": {"450 nm": 61, "550 nm": 61, "633 nm": 58, "650 nm": 58}, "permittivity_at_633_nm": {"ε1": 5.2, "ε2": 30}, "interband_ε2": {"0.5 eV": 61, "0.75 eV": 62, "1 eV": 38, "1.25 eV": 32, "1.5 eV": 36, "2 eV": 31, "3 eV": 15, "5 eV": 10}, "colour_CIELAB": {"L*": 82, "a*": -2, "b*": 1, "C*": 2}, "sunlight_absorbed_by_an_opaque_piece_percent": 40, "daylight_through_a_10_nm_film_percent": 14, "absorption_of_a_small_sphere_in_water_um2_per_um3": {"400 to 700 nm": 11, "700 to 1350 nm": 3.7}, "mean_interband_ε2_from_800_to_2500_nm": 45}, "ground_state": {"method": "r²SCAN", "program": "dft", "energy_above_hull_meV_per_atom": 80, "magnetic_order": "ferromagnetic"}, "notes_on_the_results": {"notes": ["The mean ε₁ first rises through zero at 0.48 eV, but with an ε₂ of 72 that is too damped to count as a plasmon. The lowest zero that is sharp, or has little loss, is the plasmon at 9.83 eV.", "Up to 8 eV, the mean ε₂ of the transitions between bands has a local peak of 18 at 4.4 eV. It is already over 1 at 0.3 eV, the lowest energy that is looked at, so no onset is given. A clear window, in which it stays under 1 just above the plasmon, is looked for only where the plasmon lies under 5 eV.", "Between 0.5 and 5 eV, a small sphere of it in water absorbs with its most prominent peak at 3.12 eV, where its cross-section for each volume is 23 μm² per μm³ and ε is −1.0 + 14i. By 5 eV that cross-section has risen further, to 46. The sphere's plasmon needs ε₁ near −3.5 and a small ε₂."]}, "run_times": {"this_property": ["r²SCAN single point with independent-particle optics (6 atoms, 10×10×10 k-mesh, 109 bands, k·p interpolation between the k-points, spin-polarised): 92 s on 4 vCPUs (AMD EPYC)."]}}